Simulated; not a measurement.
{"what": "Modifying a surface, as before an etch: added O, on bare Al(111)", "coverage": "6 O atoms in the cell, which is 7.3 per nm², or 1/2 for each (1×1) cell of the unreconstructed face", "series": "The coverage changes, through 1, 3, 4, 6, 9, 12, 18 and 24 in the cell.", "method": "Plane-wave PAW DFT in our DFT code, with a smooth cutoff centred on 570 eV, a shifted 4×4 mesh, a dipole correction, and Gaussian smearing of 0.2 eV, extrapolated to zero. Slabs and gases were relaxed in r²SCAN+rVV10. RPBE and rev-vdW-DF2 are single points on the r²SCAN+rVV10 structures and lattice, and of those only rev-vdW-DF2 has dispersion. The cell keeps the untreated lattice, so a modified layer can be strained. Energies have no zero-point, thermal or spin–orbit terms, and none is a barrier. Each slab's energy had a search for lower electronic states, spin-polarised ones included. Each gas is the lowest of a few shapes, in each functional's own lowest spin, which needn't be the measured ground state.", "starting_surface": "Al₆₀, over 82.7 Å². The slab was cut from the bulk crystal, with 5 atomic layers. The lowest 2 are held at the bulk's places.", "search": "Basin hopping with short anneals, on the learned potentials PET-MAD-XS and PET-MAD-S (1.6), which have no spin, tried 9,975 structures, with the added atoms on the surface, in its bonds and beneath it. The lowest structures with other added elements were also tried here, first on a learned potential. The surface's own atoms could move, but none was added or lost. A structure didn't count if a molecule had come off, if two like added atoms had bonded, if one lay among the held atoms, or if it stood over 6 Å above the starting top. DFT calculated 16 of them and relaxed 3, with PET-MAD-S choosing the optimiser's steps. DFT ranked them without spin, apart from the few that had a search for lower states. The lowest in this cell needn't be the real surface's form, nor one that it can reach.", "known_errors": "This kind's check against measurements passed for structures, and missed for energies and levels. In r²SCAN+rVV10, 25 bond lengths of adatoms on metals, Si and Ge were off by a mean 1.3% (0.03 Å), and the commonest site was right in all 30 layers, though for I on Ni(100) the lowest structure was a rebuilt one, and not the measured overlayer. It overbound H, O, Cl and I on metals by a mean 12% of the bond to the free atom (0.41 eV in 14 cases, against a mark of 8%), and by 28% in the four with a halogen. On those 14, rev-vdW-DF2 erred by 12% and RPBE by 5%. They take the lowest calculated coverage, which can be below the measured one. In r²SCAN+rVV10, eight changes of a work function, ionisation energy or electron affinity were off by a mean 38% (0.51 eV, against a mark of 25%), and 11 of 12 measured signs were right. The largest error was 87% (2.6 eV), for O on diamond, where the search found a rebuilt layer that the real surface needn't have. Against nine measured enthalpies of reactions among main-group gases, the bare electronic energies were off by a mean 2% (0.16 eV) in r²SCAN+rVV10, 8% in RPBE, 5% in rev-vdW-DF2 and 2% in HSE06. Against four of tungsten's fluorides, which also lack spin–orbit coupling, r²SCAN+rVV10 overbound by a mean 7% (0.9 eV). Removal energies haven't been checked against measurements, and aren't etch rates. They can jump by several eV between coverages, with how well the hole heals. Of about 1,600 whose remaining atoms another calculation also reached, a fifth were over 10% lower with the rest in its lowest known form. RPBE's removal energies can be far below the others'. In one test each on Si, TiN and HfO₂, relaxing the slabs in RPBE at its own volume raised them by 1, 5 and 19% (up to 0.65 eV), which closed under a fifth of that difference. A second search, twice as hard and from another seed, ended over 0.05 eV a cell above or below the first in 3 of 78 plain overlayers, and in 33 of 76 rebuilt layers. Those 33 differed by a median 3% of the mean reaction energy (0.04 eV), and four by over 10%. On the same structures and one k-point, VASP differed from our DFT code by a mean 0.7% in both 173 reaction energies (0.01 eV) and 100 removal energies (0.03 eV).", "lowest_structure_in_r²SCAN+rVV10": "The added atoms lie on the surface, and break none of its back bonds.", "reaction_energies_eV (negative is downhill)": [{"reaction": "1/2 O₂(g) → O(surface)", "mean_from_the_starting_surface": {"r²SCAN+rVV10": -4.89, "RPBE": -4.11, "rev-vdW-DF2": -4.68}, "methods_on_its_sign": "they agree", "mean_from_4_to_6_in_the_cell": {"r²SCAN+rVV10": -5.01, "RPBE": -4.21, "rev-vdW-DF2": -4.79}}, {"reaction": "O(g) → O(surface)", "mean_from_the_starting_surface": {"r²SCAN+rVV10": -7.72, "RPBE": -7.01, "rev-vdW-DF2": -7.76}, "methods_on_its_sign": "they agree"}, {"reaction": "H₂O(g) → O(surface) + H₂(g)", "mean_from_the_starting_surface": {"r²SCAN+rVV10": -2.4, "RPBE": -1.75, "rev-vdW-DF2": -2.25}, "methods_on_its_sign": "they agree"}], "taking_off_an_atom": {"about": "The energy to take one atom of the surface into the gas, alone or with ligands from within 5 Å. PET-MAD-S ranked up to 12 unlike atoms that have enough within that reach, mostly with only their own and the nearest others, and DFT relaxed what the easiest of those left behind. That had no further search, so each value is an upper bound on its reaction's energy in this cell. A lone atom was taken from a modified site. Bonds and moves are net changes, since a like atom can drop into the hole. Only these products were tried.", "from_this_surface": [{"leaves_as": "Al(g)", "its_unpaired_electrons_in_r²SCAN+rVV10": 1, "energy_eV": {"r²SCAN+rVV10": 4.84, "RPBE": 4.01, "rev-vdW-DF2": 4.21}, "methods_on_the_sign": "they agree", "bonds_cut": {"Al–Al": 9, "Al–O": 1}, "atoms_tried": 9, "largest_move_of_the_rest_Å": 0.19}, {"leaves_as": "AlO(g)", "its_unpaired_electrons_in_r²SCAN+rVV10": 1, "energy_eV": {"r²SCAN+rVV10": 6.9, "RPBE": 5.51, "rev-vdW-DF2": 6.02}, "methods_on_the_sign": "they agree", "bonds_cut": {"Al–Al": 9, "Al–O": 2}, "its_ligands": "It had 1 of its 1 ligand already.", "atoms_tried": 12, "largest_move_of_the_rest_Å": 0.19}], "from_the_starting_surface": [{"leaves_as": "Al(g)", "its_unpaired_electrons_in_r²SCAN+rVV10": 1, "energy_eV": {"r²SCAN+rVV10": 4.39, "RPBE": 3.73, "rev-vdW-DF2": 3.83}, "methods_on_the_sign": "they agree", "bonds_cut": {"Al–Al": 9}, "atoms_tried": 1, "largest_move_of_the_rest_Å": 0.04}]}, "the_modified_layer": {"about": "All in r²SCAN+rVV10, as means over each group. For the surface's own atoms, two numbers are the values before and after the modification. Bonds are judged by distance. A back bond joins two of the starting surface's atoms, other than H and terminal groups, and counts as broken once it's 25% longer or another atom has gone into it. ICOHP (more negative for a stronger covalent bond, and not a bond energy) and the bond order ICOBI come from our DFT code's own, still provisional projection, and compare only between bonds of the same elements. Bader's charges are left out where their basins are in doubt. Löwdin's depend on the projection, and show only trends.", "added_atoms": [{"atoms": "6 O, bonded to 3 Al, in an fcc hollow", "height_over_those_Å": 0.72, "Bader_charge_e": -1.81, "Löwdin_charge_e": -0.81, "O–Al": {"length_Å": 1.815, "range_Å": [1.78, 1.84], "ICOHP_eV": -5.27, "ICOBI": 0.5}}], "lowest_and_highest_added_atom_over_the_starting_top_Å": [0.74, 0.8], "mean_distance_to_the_nearest_like_added_atom_Å": {"O": 2.81}, "the_surface's_atoms": [{"atoms": "4 Al, bonded to 1 O of the added atoms", "rise_Å": -0.08, "Bader_charge_e": [0.01, 0.64], "change_of_Löwdin_charge_e": 0.31, "back_bonds_an_atom": {"before": 9.0, "kept": 9.0}, "kept_back_bonds": {"to": "Al", "length_Å": [2.833, 2.809], "ICOHP_eV": [-1.97, -1.82], "ICOBI": [0.305, 0.255]}}, {"atoms": "4 Al, bonded to 2 O of the added atoms", "rise_Å": 0.06, "Bader_charge_e": [0.01, 1.39], "change_of_Löwdin_charge_e": 0.66, "back_bonds_an_atom": {"before": 9.0, "kept": 9.0}, "kept_back_bonds": {"to": "Al", "length_Å": [2.833, 2.866], "ICOHP_eV": [-1.97, -1.43], "ICOBI": [0.305, 0.185]}}, {"atoms": "2 Al, bonded to 3 O of the added atoms", "rise_Å": 0.15, "Bader_charge_e": [0.01, 2.1], "change_of_Löwdin_charge_e": 0.99, "back_bonds_an_atom": {"before": 9.0, "kept": 9.0}, "kept_back_bonds": {"to": "Al", "length_Å": [2.833, 2.918], "ICOHP_eV": [-1.97, -1.0], "ICOBI": [0.305, 0.108]}}], "broken_back_bonds_in_the_cell": 0}, "levels_eV": {"work_function_before_and_after": {"r²SCAN+rVV10": [4.19, 4.28], "RPBE": [4.02, 4.09], "rev-vdW-DF2": [4.24, 4.39]}, "its_change": {"r²SCAN+rVV10": 0.09, "RPBE": 0.07, "rev-vdW-DF2": 0.15}}, "other_structures": {"others_that_r²SCAN+rVV10_relaxed_to_within_0.01_to_0.2_eV_a_cell": 1, "some_with_other_sites_or_bonds (which needn't be the next lowest)": [{"r²SCAN+rVV10_energy_above_this_one_eV_a_cell": 0.59, "added_atoms": "5 O bonded to 3 Al; 1 O bonded to 4 Al, with at least one of those over 0.6 Å above it. Broken bonds of the surface's own: 2."}]}, "structure": {"about": "Relaxed in r²SCAN+rVV10, in Cartesian Å, and without its 36 deepest atoms.", "cell": [[9.77, 0.0, 0.0], [-4.885, 8.461, 0.0], [0.0, 0.0, 29.0]], "added": ["O 7.29 1.34 12.10", "O 4.90 8.38 12.08", "O -2.42 4.25 12.08", "O 4.82 2.83 12.07", "O 0.00 2.84 12.07", "O 2.40 1.42 12.03"], "others": ["Al 6.49 2.81 11.45", "Al 8.96 1.37 11.44", "Al -3.18 8.32 11.40", "Al -0.73 4.36 11.38", "Al 1.65 2.91 11.31", "Al 4.06 1.35 11.30", "Al 1.70 5.69 11.25", "Al 4.13 6.94 11.25", "Al 4.04 4.27 11.23", "Al 1.61 8.39 11.21", "Al -0.73 7.07 11.19", "Al -3.20 5.65 11.18", "Al 8.12 2.81 8.98", "Al 0.79 1.40 8.96", "Al 5.68 1.41 8.96", "Al 3.26 8.44 8.95", "Al 5.70 4.22 8.94", "Al 3.24 2.83 8.94", "Al 0.80 4.24 8.93", "Al -1.65 8.46 8.92", "Al -1.61 5.63 8.92", "Al -4.06 7.06 8.90", "Al 3.25 5.64 8.88", "Al 0.81 7.04 8.87"]}, "run_times": ["r²SCAN+rVV10 relaxation of the starting surface in our DFT code, with other functionals' single points (60 atoms): 284 s on 16 vCPUs (AMD EPYC).", "r²SCAN+rVV10 relaxations of a gas in our DFT code, with other functionals' single points, 6 runs (1 to 3 atoms): 29 to 1,029 s each on 8 vCPUs (AMD EPYC).", "relaxations with the treatment undone, on the learned potential PET-MAD-S (1.6): 28 s on 32 vCPUs (AMD EPYC).", "r²SCAN+rVV10 relaxations of the surfaces that products leave behind, in our DFT code, with other functionals' single points, 2 runs (59 to 64 atoms): 225 to 736 s each on 32 vCPUs (AMD EPYC, Intel Xeon).", "basin hopping on the learned potentials PET-MAD-XS and PET-MAD-S (1.6), 2 runs (66 atoms): 786 to 1,042 s each on 16 vCPUs (AMD EPYC).", "r²SCAN+rVV10 relaxations of a coverage's candidates in our DFT code, with other functionals' single points (66 atoms): 641 s on 32 vCPUs (AMD EPYC).", "relaxations with a learned potential, and not DFT (66 atoms): 2 s on one shared H100."]}